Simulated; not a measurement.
{"formula": "Pb2MgTeO6", "space_group": "R-3", "property": "spin–orbit splittings at the band edges", "method": {"name": "r²SCAN with spin–orbit coupling", "program": "dft", "known_error": "In our tests on 11 semiconductors with no atom heavier than tellurium, r²SCAN's split-off energies were typically 5% under the measured ones (in Carrier and Wei, arXiv:cond-mat/0403409), while its gaps are usually too narrow, and its spin splittings have had only one test against measurement (Sakano et al., arXiv:1205.3005)."}, "notes": ["The bands, and so the gap, were made self-consistent with spin–orbit coupling, with no atom moved.", "The crystal has an inversion, which with time reversal keeps every level twofold, so no band's spins are split.", "Coordinates of k are in the reciprocal axes of the conventional cell.", "The remaining notes are on the crystal's structure and ground state.", "The gap in r²SCAN is typically 20 to 30% too narrow, by our tests."], "values": {"r²SCAN_gap_without_the_coupling_eV": 3.24, "r²SCAN_gap_with_the_coupling_eV": 3.22, "valence_top_at": "near k = (0, 0.44, 1.12)", "conduction_bottom_at": "Γ", "valence_spin_splitting_meV": 0, "valence_spin_splitting_coefficient_α_eV_Å": 0, "conduction_spin_splitting_meV": 0, "conduction_spin_splitting_coefficient_α_eV_Å": 0}, "structure": {"cell": {"a": 5.668, "c": 13.778}, "sites": [["Pb", "6c", 0, 0, 0.2516], ["Mg", "3a", 0, 0, 0], ["Te", "3b", 0, 0, 0.5], ["O", "18f", 0.0158, 0.4714, 0.2475]], "relaxed_in": "r²SCAN", "starting_structure": "a calculated one from the Alexandria database"}, "ground_state": {"method": "r²SCAN", "program": "dft", "energy_above_hull_meV_per_atom": 2, "magnetic_order": "none"}, "notes_on_the_results": {"notes": ["Without the coupling, neither edge is a threefold level that lies clear of the other bands, so no split-off energy is given."]}, "run_times": {"this_property": ["r²SCAN+SOC single point with band energies (10 atoms, 4×4×4 k-mesh, with a search for the band edges over many further k-points): 13 s on 16 vCPUs (Intel Xeon)."]}}